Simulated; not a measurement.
{"formula": "Mg7Al22O40", "space_group": "Cm", "property": "elastic stiffness", "method": {"name": "r²SCAN, from the stresses under strains of about 1% with the atoms relaxed, at 0 K", "program": "dft", "known_error": "In our tests of r²SCAN on semiconductors and insulators without moments, the bulk modulus was typically 6% from the measured one (167 crystals), and the shear modulus 4%, mostly too high (57)."}, "notes": ["The constants are the independent ones, in Voigt's notation, with x along a and y in the plane of a and b.", "The first three moduli are a polycrystal's, as Hill's means of Reuss's and Voigt's bounds, and they give the sound speeds and the Debye temperature. The hydrostatic bulk modulus is a single crystal's, in the limit of zero pressure. The minimum conductivity is Cahill's estimate of what vibrations alone would carry in the same solid fully disordered, at high temperature, and isn't the crystal's.", "An elastically stable crystal can still have unstable vibrations.", "The remaining notes are on the crystal's structure and ground state.", "The gap in r²SCAN is typically 20 to 30% too narrow, by our tests."], "structure": {"cell": {"a": 9.82, "b": 5.678, "c": 23.395, "beta": 98.23}, "sites": [["Mg", "2a", 0, 0, 0], ["Mg", "2a", 0.0557, 0, 0.1555], ["Mg", "2a", 0.1253, 0, 0.8774], ["Mg", "2a", 0.2491, 0, 0.7523], ["Mg", "2a", 0.4055, 0, 0.2057], ["Mg", "2a", 0.6557, 0, 0.9549], ["Mg", "2a", 0.7177, 0, 0.6749], ["Al", "2a", 0.1438, 0, 0.3868], ["Al", "2a", 0.1829, 0, 0.5999], ["Al", "2a", 0.3281, 0, 0.9783], ["Al", "2a", 0.4617, 0, 0.3589], ["Al", "2a", 0.5039, 0, 0.5732], ["Al", "2a", 0.5293, 0, 0.08], ["Al", "2a", 0.5886, 0, 0.7994], ["Al", "2a", 0.7308, 0, 0.1802], ["Al", "2a", 0.8008, 0, 0.4087], ["Al", "2a", 0.853, 0, 0.5509], ["Al", "2a", 0.918, 0, 0.774], ["Al", "2a", 0.9313, 0, 0.2822], ["Al", "4b", 0.0751, 0.2511, 0.4801], ["Al", "4b", 0.1819, 0.2521, 0.2818], ["Al", "4b", 0.2797, 0.249, 0.0797], ["Al", "4b", 0.3724, 0.2452, 0.8781], ["Al", "4b", 0.4668, 0.2542, 0.6763], ["O", "2a", 0.0531, 0, 0.7219], ["O", "2a", 0.0862, 0, 0.242], ["O", "2a", 0.1587, 0, 0.5241], ["O", "2a", 0.196, 0, 0.0334], ["O", "2a", 0.2739, 0, 0.3307], ["O", "2a", 0.2851, 0, 0.835], ["O", "2a", 0.3772, 0, 0.1233], ["O", "2a", 0.3719, 0, 0.6268], ["O", "2a", 0.4621, 0, 0.9262], ["O", "2a", 0.4906, 0, 0.4329], ["O", "2a", 0.5584, 0, 0.7213], ["O", "2a", 0.6011, 0, 0.2359], ["O", "2a", 0.6645, 0, 0.5272], ["O", "2a", 0.6827, 0, 0.0396], ["O", "2a", 0.7746, 0, 0.8254], ["O", "2a", 0.7809, 0, 0.3285], ["O", "2a", 0.862, 0, 0.1298], ["O", "2a", 0.8755, 0, 0.6279], ["O", "2a", 0.9608, 0, 0.9163], ["O", "2a", 0.9872, 0, 0.4287], ["O", "4b", 0.0106, 0.2405, 0.8244], ["O", "4b", 0.0349, 0.2359, 0.3286], ["O", "4b", 0.1037, 0.2604, 0.626], ["O", "4b", 0.1392, 0.2774, 0.1298], ["O", "4b", 0.2119, 0.2508, 0.4273], ["O", "4b", 0.2424, 0.2292, 0.9293], ["O", "4b", 0.3236, 0.2777, 0.2362], ["O", "4b", 0.3335, 0.2712, 0.7236], ["O", "4b", 0.4231, 0.2243, 0.034], ["O", "4b", 0.4352, 0.248, 0.5275]], "relaxed_in": "r²SCAN", "starting_structure": "a calculated one from the Materials Project"}, "values": {"bulk_modulus_GPa": 203, "shear_modulus_GPa": 112, "young_modulus_GPa": 284, "poisson_ratio": 0.27, "elastically_stable": true, "elastic_constants_GPa": {"C11": 373, "C12": 128, "C13": 97.8, "C22": 395, "C23": 97.8, "C33": 416, "C44": 99.7, "C55": 94.1, "C66": 127, "C15": 36.0, "C25": -38.4, "C35": -6.6, "C46": -47.0}, "density_g_per_cm3": 3.61, "hydrostatic_bulk_modulus_GPa": 203, "bulk_modulus_bounds_GPa": [203, 204], "shear_modulus_bounds_GPa": [102, 122], "universal_anisotropy_index": 0.94, "bulk_over_shear_modulus": 1.82, "young_moduli_along_x_y_z_GPa": [295, 315, 378], "linear_compressibilities_along_x_y_z_per_TPa": [1.69, 1.59, 1.64], "longitudinal_sound_speed_km_per_s": 9.88, "transverse_sound_speed_km_per_s": 5.57, "mean_sound_speed_km_per_s": 6.2, "debye_temperature_K": 875, "minimum_lattice_thermal_conductivity_W_per_m_K": 2.6}, "ground_state": {"method": "r²SCAN", "program": "dft", "energy_above_hull_meV_per_atom": 41, "magnetic_order": "none"}, "run_times": {"this_property": ["r²SCAN relaxation in a fixed cell for the elastic constants, 9 runs (69 atoms, 32 k-points): from 73 s (2 steps) to 3.5 min (6 steps) on 16 vCPUs, summing to 17 min."]}}